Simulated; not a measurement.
{"formula": "CaMn2O4", "space_group": "Fddd", "property": "effective masses", "method": {"name": "r²SCAN+U without spin–orbit coupling or phonons, as the bare bands' conductivity masses, averaged over each edge's carriers at 300 K", "program": "The DFT code and BoltzTraP2 26.3.1", "known_error": "We have no test on magnets, whose masses depend strongly on the functional and the U."}, "notes": ["A carrier's mass is the harmonic mean over directions.", "The distance to the next band is the least at one k-point, among the states within 0.1 eV of the edge.", "The moments are held in their order, which a real crystal may have lost at 300 K. Another order, even of nearly the same energy, can halve or double a heavy mass.", "These masses can depend strongly on the U, and with the same U two codes differed by a quarter in one of our tests. Real carriers in such a crystal may hop as small polarons, which are left out.", "Coordinates of k are in the reciprocal axes of the conventional cell.", "The remaining notes are on the crystal's structure and ground state.", "In our tests on oxides, the gap in r²SCAN with a U missed measured ones by 0.5 eV on average, and was about as often too wide as too narrow.", "r²SCAN+U can choose the wrong magnetic order, or give one to a crystal that really has none."], "caution": "Some of these results are doubtful; see the notes after them.", "values": {"electron_mass_mₑ": 1.2, "electron_masses_by_direction_mₑ": {"along a": 0.67, "along b": 1.1, "along c": 8.9}, "electron_density_of_states_mass_mₑ": 2.1, "effective_density_of_conduction_states_at_300_K_per_cm3": 7.8e+19, "conduction_bottom_at": "zone-boundary point k = (0, 1, 0)", "distance_to_the_next_conduction_band_of_its_spin_eV": 0.13, "hole_mass_mₑ": 2.5, "hole_masses_by_direction_mₑ": {"along c": 1.4, "along a": 3.8, "along b": 4.5}, "hole_density_of_states_mass_mₑ": 2.8, "effective_density_of_valence_states_at_300_K_per_cm3": 1.2e+20, "valence_top_at": "zone-boundary point k = (0, 1, 0)", "distance_to_the_next_valence_band_of_its_spin_eV": 0.09}, "structure": {"origin_choice": 2, "cell": {"a": 6.875, "b": 9.093, "c": 10.583}, "sites": [["Ca", "8a", 0.125, 0.125, 0.125], ["Mn", "16d", 0.5, 0.5, 0.5], ["O", "32h", 0.0234, 0.2909, 0.981]], "relaxed_in": "r²SCAN+U (U = 1.7 eV on Mn)", "starting_structure": "a calculated one from the Alexandria database"}, "ground_state": {"method": "r²SCAN+U", "program": "dft", "energy_above_hull_meV_per_atom": 50, "magnetic_order": "antiferromagnetic"}, "notes_on_the_results": {"notes": ["The gap of these bands, 2.14 eV, is well under HSE06's, 3.58, but HSE06 can overstate the gaps of such compounds, so either may be the nearer.", "The remaining notes are on the crystal's structure and ground state.", "The crystal lies 50 meV per atom above another structure of this formula, a measured one (COD 9012372) in space group Pbcm."]}, "run_times": {"this_property": ["r²SCAN+U single point with band energies, 5 runs (14 atoms, 256 k-points, spin-polarised): from 18 s (bands at 89 k-points) to 37 s (bands at 285 k-points) on 16 vCPUs (AMD EPYC), summing to 2.4 min.", "BoltzTraP2, band interpolation and Boltzmann transport (14 atoms, 8 bands, 605 irreducible k-points): 9 s on 4 vCPUs (Intel Xeon).", "Together these used 39 vCPU-minutes."]}}